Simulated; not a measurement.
{"formula": "Dy4Rh7Ge6", "space_group": "Im-3m", "property": "phonon spectrum", "method": {"name": "harmonic phonons by finite displacements in r²SCAN", "program": "Our DFT code for the forces and phonopy 4.13 for the interpolation, with our own scripts for the force constants and sums", "known_error": "In our tests on crystals that r²SCAN makes metals without moments, the entropy at 298 K was typically 2% from the measured one and at worst 13% too low (13 crystals), the highest optical frequency at Γ, without any longitudinal shift, typically 4% and at worst 14% (14), and the zone's boundary wasn't tested."}, "notes": ["The force constants are from frozen waves at 3 distinct wavevectors, on a superlattice that is at least 14 Å across.", "The electrons are smeared by 0.15 eV, which weakens any anomaly that comes from the Fermi surface.", "The sums over the modes are given whether or not the crystal survives to each temperature, and leave out anharmonicity, thermal expansion and the electrons' part.", "The sums also lack the part of the 4f electrons that are held in the core.", "The k-points can move a metal's low modes far: in our tests a denser mesh raised one by half in one metal, and made a large imaginary one real in another.", "An instability that the Fermi surface causes between the calculated wavevectors could be missed, as could a weak one to a uniform strain.", "The Debye temperature is that of a Debye spectrum with the same mean frequency, and can lie far from the usual one, which rests on the sound waves.", "The dispersion's lines are in the reciprocal axes of the conventional cell, and run from Γ up to the wave that doubles the primitive cell. A point with * is interpolated, which is least sure for the lowest branches, and can make a real mode imaginary.", "Our tests of these vibrations against measurement had no crystal with a partly filled 4f shell in the core.", "The remaining notes are on the crystal's structure and ground state.", "Dy is calculated as trivalent, with its 4f electrons held in the core, so their moment and levels are left out. Its PAW file is pslibrary's, regenerated with an added f projector that was set by agreement with VASP."], "values": {"has_imaginary_modes": false, "highest_frequency_cm-1": 255, "optical_frequencies_at_gamma_cm-1": [62, 62, 62, 89, 89, 89, 94, 111, 111, 111, 120, 120, 138, 138, 138, 141, 141, 141, 144, 144, 155, 155, 155, 161, 161, 161, 162, 162, 162, 165, 194, 194, 194, 199, 199, 199, 210, 211, 211, 211, 223, 223, 223, 248, 248, 254, 254, 254], "frequencies_at_zone_boundary_cm-1": {"N": [57, 58, 64, 75, 76, 84, 84, 88, 94, 99, 102, 105, 107, 111, 116, 124, 128, 130, 132, 134, 140, 147, 147, 147, 154, 154, 155, 160, 162, 163, 163, 165, 172, 197, 198, 199, 205, 207, 208, 208, 209, 210, 210, 213, 220, 222, 231, 244, 248, 254, 255], "H": [66, 66, 66, 86, 91, 91, 91, 98, 98, 98, 100, 100, 100, 113, 113, 113, 130, 130, 130, 135, 135, 138, 138, 138, 155, 155, 162, 162, 162, 163, 163, 163, 165, 200, 200, 200, 200, 200, 200, 214, 214, 214, 218, 218, 218, 218, 218, 249, 249, 249, 250]}, "dispersion_cm-1": {"(ζ, 0, 0)": {"ζ = 0": [0, 0, 0, 62, 62, 62, 89, 89, 89, 94, 111, 111, 111, 120, 120, 138, 138, 138, 141, 141, 141, 144, 144, 155, 155, 155, 161, 161, 161, 162, 162, 162, 165, 194, 194, 194, 199, 199, 199, 210, 211, 211, 211, 223, 223, 223, 248, 248, 254, 254, 254], "ζ = 1/2*": [55, 55, 67, 67, 77, 80, 89, 93, 93, 101, 103, 106, 107, 107, 110, 129, 129, 133, 133, 138, 140, 142, 148, 152, 152, 155, 155, 155, 157, 163, 164, 164, 173, 197, 202, 202, 203, 204, 204, 207, 207, 212, 214, 214, 219, 219, 234, 250, 250, 251, 253], "ζ = 1": [66, 66, 66, 86, 91, 91, 91, 98, 98, 98, 100, 100, 100, 113, 113, 113, 130, 130, 130, 135, 135, 138, 138, 138, 155, 155, 162, 162, 162, 163, 163, 163, 165, 200, 200, 200, 200, 200, 200, 214, 214, 214, 218, 218, 218, 218, 218, 249, 249, 249, 250]}, "(ζ, ζ, 0)": {"ζ = 0": [0, 0, 0, 62, 62, 62, 89, 89, 89, 94, 111, 111, 111, 120, 120, 138, 138, 138, 141, 141, 141, 144, 144, 155, 155, 155, 161, 161, 161, 162, 162, 162, 165, 194, 194, 194, 199, 199, 199, 210, 211, 211, 211, 223, 223, 223, 248, 248, 254, 254, 254], "ζ = 1/4*": [36, 42, 64, 65, 65, 72, 86, 88, 91, 99, 105, 107, 109, 112, 114, 135, 135, 136, 139, 141, 142, 143, 147, 149, 150, 150, 158, 159, 163, 163, 163, 164, 173, 195, 199, 201, 201, 202, 202, 206, 208, 211, 215, 216, 220, 221, 242, 247, 251, 254, 254], "ζ = 1/2": [57, 58, 64, 75, 76, 84, 84, 88, 94, 99, 102, 105, 107, 111, 116, 124, 128, 130, 132, 134, 140, 147, 147, 147, 154, 154, 155, 160, 162, 163, 163, 165, 172, 197, 198, 199, 205, 207, 208, 208, 209, 210, 210, 213, 220, 222, 231, 244, 248, 254, 255]}, "(ζ, ζ, ζ)": {"ζ = 0": [0, 0, 0, 62, 62, 62, 89, 89, 89, 94, 111, 111, 111, 120, 120, 138, 138, 138, 141, 141, 141, 144, 144, 155, 155, 155, 161, 161, 161, 162, 162, 162, 165, 194, 194, 194, 199, 199, 199, 210, 211, 211, 211, 223, 223, 223, 248, 248, 254, 254, 254], "ζ = 1/2*": [59, 59, 59, 77, 77, 77, 77, 77, 91, 94, 94, 94, 121, 121, 121, 128, 128, 137, 137, 137, 138, 138, 138, 148, 151, 164, 164, 164, 166, 166, 166, 168, 168, 199, 199, 199, 200, 200, 203, 203, 203, 215, 215, 215, 224, 231, 231, 231, 253, 253, 253], "ζ = 1": [66, 66, 66, 86, 91, 91, 91, 98, 98, 98, 100, 100, 100, 113, 113, 113, 130, 130, 130, 135, 135, 138, 138, 138, 155, 155, 162, 162, 162, 163, 163, 163, 165, 200, 200, 200, 200, 200, 200, 214, 214, 214, 218, 218, 218, 218, 218, 249, 249, 249, 250]}}, "density_of_states": {"bin_width_cm-1": 20, "percent_of_modes": [0, 0, 3, 7, 10, 10, 10, 14, 11, 4, 19, 4, 8]}, "mean_frequency_cm-1": 155, "mean_frequency_by_element_cm-1": {"Dy": 106, "Rh": 159, "Ge": 184}, "debye_temperature_of_the_mean_frequency_K": 298, "widest_gap_cm-1": 20, "branch_groups": [{"branches": 33, "range_cm-1": [0, 174], "kinetic_energy_percent": {"Rh": 47, "Dy": 34, "Ge": 19}}, {"branches": 18, "range_cm-1": [194, 255], "kinetic_energy_percent": {"Ge": 64, "Rh": 31}}], "zero_point_energy_meV_per_atom": 28.9, "vibrational_free_energy_meV_per_atom": {"50 K": 28, "100 K": 25, "200 K": 5, "298 K": -26, "600 K": -164, "1000 K": -406}, "vibrational_entropy_J_per_K_mol_atoms": {"50 K": 3.3, "100 K": 11.7, "200 K": 25.5, "298 K": 34.7, "600 K": 51.6, "1000 K": 64.3}, "isochoric_heat_capacity_J_per_K_mol_atoms": {"50 K": 7.5, "100 K": 16.6, "200 K": 22.3, "298 K": 23.7, "600 K": 24.6, "1000 K": 24.8}, "isochoric_specific_heat_at_298_K_J_per_g_K": 0.223, "mean_on_site_force_constant_N_per_m": {"Dy": 124, "Rh": 168, "Ge": 155}, "rms_displacement_along_one_axis_at_298_K_Å": {"Dy": 0.078, "Rh": 0.066, "Ge": 0.07}, "rms_displacement_along_one_axis_at_0_K_Å": {"Dy": 0.034, "Rh": 0.034, "Ge": 0.038}}, "structure": {"cell": {"a": 8.34}, "sites": [["Dy", "8c", 0.25, 0.25, 0.25], ["Rh", "2a", 0, 0, 0], ["Rh", "12d", 0.25, 0, 0.5], ["Ge", "12e", 0.3226, 0, 0]], "relaxed_in": "r²SCAN", "starting_structure": "a calculated one from the Materials Project"}, "ground_state": {"method": "r²SCAN", "program": "our DFT code", "energy_above_hull_meV_per_atom": 0, "magnetic_order_without_4f_moments": "none"}, "notes_on_the_results": {"notes": ["The zone's boundary is listed only where a wave doubles the cell. The softest mode there has 73% of its kinetic energy on Dy, 17% on Ge and 10% on Rh, and moves the atoms mostly across the wavevector. Dy moves furthest."]}, "run_times": {"this_property": ["Our DFT code, r²SCAN single point (17 atoms, 432 k-points): 55 s on 4 vCPUs (Intel Xeon).", "Our DFT code, r²SCAN single point, 18 runs: from 41 s (17 atoms, 432 k-points) to 7.8 min (34 atoms, 216 k-points) on 16 vCPUs, summing to 52 min.", "phonopy, phonon spectrum and thermal properties from given force constants (17 atoms): 1 s on 4 vCPUs (AMD EPYC).", "phonopy, phonon density of states from given force constants (17 atoms): 2 s on 4 vCPUs (AMD EPYC).", "phonopy, phonon dispersion from given force constants (17 atoms): 1 s on 4 vCPUs (AMD EPYC).", "Together these used 14 vCPU-hours."]}}